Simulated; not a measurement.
{"formula": "K2NaEuCl6", "space_group": "R-3m", "property": "relaxed structure and formation energy", "method": {"name": "r²SCAN+rVV10", "program": "dft"}, "notes": ["A learned potential took the relaxation's first steps, and DFT finished it. No distortion of lower symmetry was looked for, except any that an order of spins or orbitals brings, so the crystal may be unstable against one.", "The hull is built from a list of measured and predicted phases of these elements, in the same method. Most of those were relaxed by a learned potential and then loosely by DFT, which in a few left the potential's cell as it was.", "r²SCAN puts Eu's filled 4f levels too high, which narrows the gap of a compound of divalent Eu or closes it, and its volume can be 5% too small. It also binds trivalent Eu too weakly, by about 0.6 eV for each Eu atom beyond its usual error, in our test against measurement.", "Beside the open 4f shell of trivalent Ce, Eu or Yb, the gap in r²SCAN+rVV10 usually opens at the 4f levels, and was 4 to 8 times too narrow in our tests on five oxides.", "r²SCAN+rVV10 can choose the wrong magnetic order, or give one to a crystal that really has none."], "caution": "Some of these results are doubtful; see the notes after them.", "values": {"formation_energy_eV_per_atom": -2.254, "energy_above_hull_meV_per_atom": 90, "cohesive_energy_eV_per_atom": 3.58, "band_gap_eV": 0.44, "gap_is_direct": false, "least_direct_gap_eV": 0.51, "density_g_per_cm3": 2.58, "volume_Å3_per_atom": 29.99, "magnetic_order": "ferromagnetic", "kind_of_order_is_decided_in_this_method": false, "net_moment_μB_per_formula_unit": 6.0, "dimensions_of_bonding": 3, "is_polar": false, "nearest_neighbours_Å": {"Eu–Cl": 2.65, "Na–Cl": 2.66, "K–Cl": 3.39}, "neighbours": {"K": "9 Cl (3 at 3.39 and 6 at 3.77 Å) [3 more Cl at 4.12 Å]", "Na": "6 Cl at 2.66 Å [NaCl₆ octahedron]", "Eu": "6 Cl at 2.65 Å [EuCl₆ octahedron]", "Cl": "1 Eu at 2.65 Å, 1 Na at 2.66 Å and 3 K (1 at 3.39 and 2 at 3.77 Å)"}, "lowest_mixture_of_other_formulas": [{"formula": "K2EuCl5", "space_group": "Pnma", "share_of_atoms": 0.8, "formation_energy_eV_per_atom": -2.394, "structure_is_from": "the Materials Project"}, {"formula": "NaCl", "space_group": "Fm-3m", "share_of_atoms": 0.2, "formation_energy_eV_per_atom": -2.147, "structure_is_from": "the Materials Project"}], "energy_above_that_mixture_meV_per_atom": 90}, "structure": {"cell": {"a": 7.522, "c": 18.358}, "sites": [["K", "6c", 0, 0, 0.2307], ["Na", "3a", 0, 0, 0], ["Eu", "3b", 0, 0, 0.5], ["Cl", "18h", 0.1635, 0.8365, 0.0868]], "relaxed_in": "r²SCAN+rVV10", "before_relaxation": {"source": "a calculated one from the Materials Project", "space_group": "Fm-3m", "cell": {"a": 10.843}, "sites": [["K", "8c", 0.25, 0.25, 0.25], ["Na", "4a", 0, 0, 0], ["Eu", "4b", 0.5, 0.5, 0.5], ["Cl", "24e", 0.2512, 0, 0]]}}, "notes_on_the_results": {"notes": ["Another state ties with parallel spins, which are shown by convention.", "The crystal's relaxation began in space group Fm-3m with 10 atoms in the primitive cell, and didn't keep that symmetry.", "Through its 6 Cl, Na shares corners with 6 Eu. Through its 6 Cl, Eu shares corners with 6 Na. That count leaves out K.", "The formation energy is relative to bcc K, bcc Na, distorted bcc Eu (antiferromagnetic in r²SCAN+rVV10) and Cl₂ molecules.", "Another structure of this formula, one from the Materials Project in space group Fm-3m, lies 2 meV per atom above the crystal, which counts as a tie, and has nearly the same volume.", "Its Eu has a moment of about 6 μB, which marks it as trivalent, or nearly so. The real trivalent ion has no moment in its ground state, since its orbital moment, which is left out here, cancels its spin. r²SCAN+rVV10 also puts its one empty majority-spin 4f level at or just above the Fermi level, which closes any real gap or makes it far too narrow.", "The magnetic order is undecided, since the lowest states are too close to rank with confidence. The spins lie 7.5 Å or more apart and hardly couple, so they would be paramagnetic at all but the lowest temperatures.", "The starting structure's symmetry leaves electrons in a partly filled degenerate level, so strains that split it were tried too, and led to this state.", "Spin–orbit coupling, which the search of orders leaves out, splits an f shell's levels by itself, so the real crystal may gain nothing by distorting.", "The band gap is indirect, from Γ to the zone-boundary point k = (0, 0, 1.5). Both edges of the gap belong to the majority spin. The least direct gap within one spin lies at the zone-boundary point k = (0, 0, 1.5). Here k is in the reciprocal axes of the conventional cell."], "on_the_method": {"known_error": "On compounds with a large volume per atom in our tests, it missed measured formation enthalpies by 0.06 eV per atom and volumes by 1.7% on average. Its competing phases and elements may have used any of our builds. Put on one zero, their energies agreed within 0.13 meV per atom in nine of ten, but about one magnetic run in fifty ended in another state."}}, "run_times": {"relaxation_and_ground_state": ["The learned potential PET-OMat, first guess at the structure, which DFT may not use (10 atoms): 7 s on 4 vCPUs (AMD EPYC).", "r²SCAN+rVV10 single point, 5 runs (10 atoms, spin-polarised): from 32 s (4×4×4 k-mesh, light settings) to 57 s (3×3×3 k-mesh) on 4 vCPUs (Intel Xeon), summing to 4.0 min.", "r²SCAN+rVV10 single point, 2 runs (20 atoms, 32 k-points, spin-polarised, light settings): 21 to 23 s each on 16 vCPUs (Intel Xeon).", "r²SCAN+rVV10 relaxation, 5 runs (spin-polarised): from 38 s (10 atoms, 7×7×7 k-mesh, 2 steps) to 1.9 min (20 atoms, 36 k-points, 6 steps) on 16 vCPUs (Intel Xeon), summing to 6.8 min.", "r²SCAN+rVV10 single point, 5 runs (spin-polarised): from 15 s (10 atoms, 4×4×4 k-mesh, light settings) to 31 s (20 atoms, 25 k-points, light settings) on 4 vCPUs (Intel Xeon), summing to 2.0 min.", "r²SCAN+rVV10 single point, 2 runs (20 atoms, spin-polarised): 13 s (32 k-points, light settings) and 24 s (64 k-points) on 16 vCPUs (Intel Xeon).", "r²SCAN+rVV10 relaxation (10 atoms, 4×4×4 k-mesh, spin-polarised, 8 steps): 21 s on 16 vCPUs (Intel Xeon).", "r²SCAN+rVV10 single point with band energies, 3 runs (10 atoms, 5×5×5 k-mesh, spin-polarised): from 5 s (bands at 7 k-points) to 12 s (bands at 14 k-points) on 16 vCPUs, summing to 26 s.", "Together these used 2.8 vCPU-hours."]}}